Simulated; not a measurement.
{"step": "SiCl2I* → SiCl2* + I*", "face": "δ-Ni₂Si(100)", "about": "Part of a network of reactions for the thermal atomic layer deposition of Ni2Si on itself. The slab was cut from the crystal at rev-vdW-DF2's lattice (a = 5.016, b = 3.715, c = 7.040 Å), and is 6.9 Å thick, with its lowest 44% of atoms held and Ni outermost. In rev-vdW-DF2 it had the lowest surface energy, by only 1 to 3%, of 57 endings of 9 low-index faces that aren't polar, each in its smallest cell, at chemical potentials midway between those of the film's equilibria with its two neighbouring solids. In rev-vdW-DF2's tests of this slab with Cl, CO and an adatom, a finer k-mesh than the energies' moved an energy of adsorption by up to 0.007 eV (0.5%), a wider cell (where the site was the same) by 0.009 eV (0.7%), and more held layers by 0.07 eV (5.0%), where the percentages are of those energies' mean size. The film is taken to be this form of the crystal, though it may grow in another, or be amorphous.", "method": "Plane-wave PAW DFT in our DFT code. rev-vdW-DF2 made the structures and vibrations, from starts that learned potentials proposed, and r²SCAN+rVV10, optB88-vdW and RPBE are single points on those structures. optB88-vdW is close kin to rev-vdW-DF2, so their agreement shows little, and RPBE has no dispersion, so it binds large fragments too weakly. A star marks what is adsorbed. Each fragment is alone in its cell on a clean face, where a film that grows is crowded and rough. Energies are electronic, with no zero-point energy unless they say so. The slab is Ni48Si24, with its lowest 32 atoms held, in a cell of 1.05 nm² by 22.5 Å, with a dipole correction. Its k-mesh is 2×2 shifted for structures and 3×3 for energies, which are extrapolated from a Gaussian smearing of 0.2 eV. Each energy had a search for lower electronic states. rev-vdW-DF2's also tested for a magnet, and the other methods have spin only where it found one. Wavenumbers are with the slab held still, so by the reduced mass the stretch of a bond to one of its atoms is too low, by up to about half where that atom is much the lighter. Reactants and products are each at their lowest found, and apart, from runs that aren't among those timed here. Atoms count as bonded within 1.22 times the sum of their covalent radii plus 0.1 Å, and hollows of different stacking aren't told apart.", "search": "The learned potential PET-MAD began 18 scans and 40 guesses with the bonds half made, and refined the lowest, which it also tried at 24 other places. Another learned potential climbed from 32 copies of the lowest tops. DFT tried 3 of the lowest paths, and a lower one may exist. Moves between sites and conformers are taken to be faster than the step. One calculator jumped between all these structures, which is the likely cause of any warning on its trajectory's energy.", "known_errors": ["Against 15 barriers of small molecules on Ru, Rh, Ir and NiAl, derived from measurements (three are those of functionals that match molecular beams, one of them RPBE), the mean absolute error was 0.41 eV (46% of the mean size) in rev-vdW-DF2, 0.50 (55%) in r²SCAN+rVV10, 0.35 (39%) in optB88-vdW and 0.16 (18%) in RPBE. On average rev-vdW-DF2 put the 7 from the gas 0.56 eV (77%) too low, the 5 splittings on the surface 0.29 eV (31%) too low and the 3 recombinations 0.28 eV (22%) too high. In rev-vdW-DF2, 29 differences between them of over 0.2 eV (0.87 on average) were 58% off, and 86% had the right sign. So rev-vdW-DF2 missed our pass mark (0.2 eV and 25%, with differences under 50% off and 85% right in sign). RPBE met it. Trends between faces are barely tested. No measured case had a halogen, a precursor or a large ligand, or was on Mo or a silicide.", "A random 162 steps were searched again on PET-MAD alone, about three times as hard and from another seed. In rev-vdW-DF2 its top was over 0.1 eV lower (about 14% of a typical barrier) in 24, and that much higher in 11. Only 10 of the lower ones were converged saddles that lead to the products, and those were at most 0.5 eV lower.", "As a test of the program alone, VASP made r²SCAN+rVV10 single points on the same structures for 1099 steps of smaller fragments without spin. Its barriers differed from our DFT code's by a mean 0.004 eV (0.6% of their mean size), and by at most 0.03."], "outcome": "The top is a saddle that was converged on DFT's forces, with a negative curvature along its mode. DFT relaxations from its two sides gave the structures before and after it. Those could stop at 0.05 eV/Å, so either may be a shelf and no true minimum.", "top_above_the_reactants_eV": {"rev-vdW-DF2": 0.29, "r²SCAN+rVV10": 0.29, "optB88-vdW": 0.29, "RPBE": 0.21, "range": "0.08 eV, 30% of their mean size (0.00 eV without RPBE)"}, "reaction_energy_eV": {"rev-vdW-DF2": -0.35, "r²SCAN+rVV10": -0.5, "optB88-vdW": -0.26, "RPBE": -0.36, "range": "0.24 eV, 65% of their mean size (0.24 eV without RPBE)", "signs": "agree"}, "rates": {"about": "By transition-state theory, at kT/h over the highest in free energy of the top and the two sides, with no tunnelling, diffusion or count of equivalent paths. Where two fragments meet, a constant is per site, and is to be multiplied by both coverages. The adsorbate's atoms vibrate harmonically on a rigid slab, with imaginary modes and those under 50 cm⁻¹ raised to that, which understates the entropy of what is loosely bound.", "°C": [200, 300, 400], "forward": {"rev-vdW-DF2_zero_point_change_to_the_top_eV": -0.01, "rev-vdW-DF2_prefactor_over_the_top_at_300_°C_per_s": "7.0e+12", "log10_rate_constant_per_s": {"rev-vdW-DF2": [9.9, 10.4, 10.8], "r²SCAN+rVV10": [9.9, 10.4, 10.8], "optB88-vdW": [9.8, 10.4, 10.8], "RPBE": [10.8, 11.1, 11.4], "range": [1.0, 0.7, 0.6], "range_without_RPBE": [0.1, 0.0, 0.0]}}, "backward": {"rev-vdW-DF2_zero_point_change_to_the_top_eV": -0.01, "rev-vdW-DF2_prefactor_over_the_top_at_300_°C_per_s": "4.3e+12", "log10_rate_constant_per_s": {"rev-vdW-DF2": [5.9, 7.1, 7.9], "r²SCAN+rVV10": [4.3, 5.8, 6.8], "optB88-vdW": [6.8, 7.8, 8.6], "RPBE": [6.7, 7.7, 8.5], "range": [2.5, 2.0, 1.8], "range_without_RPBE": [2.5, 2.0, 1.8]}}}, "in_rev-vdW-DF2": {"apart": {"SiCl2I*": "Cl to 1 Ni; Si to 2 Ni; I to 2 Ni", "SiCl2*": "Si to 3 Ni; Cl to 1 Ni", "I*": "I to 2 Ni"}, "along_the_path": {"before": {"eV_against_the_top_on_the_structures_mesh": -0.25, "parting_Si2–I4_Å": 2.74, "bonded": "Cl to 1 Ni; Si to 2 Ni; I to 2 Ni"}, "top": {"eV_against_the_top_on_the_structures_mesh": 0.0, "parting_Si2–I4_Å": 3.7, "bonded": "Cl to 1 Ni; Si to 2 Ni; I to 2 Ni"}, "after": {"eV_against_the_top_on_the_structures_mesh": -0.02, "parting_Si2–I4_Å": 4.34, "bonded": "Cl to 1 Ni; Si to 2 Ni and 1 Si; I to 2 Ni"}}, "at_the_top": {"bonds_to_the_slab_Å": {"Cl1–Ni(s)": [2.33], "Si2–Ni(s)": [2.15, 2.49], "I4–Ni(s)": [2.57, 2.59]}, "own_bonds_Å": {"Cl1–Si2": 2.17, "Si2–Cl3": 2.08}, "bader_charge_e": -0.16, "bader_charges_e": {"Cl1": -0.66, "Si2": 1.45, "Cl3": -0.71, "I4": -0.24}, "work_function_eV": {"clean": 4.95, "with_it": 5.05}, "d_band_centre_of_the_bonded_atoms_when_clean_eV": -1.48, "largest_move_of_a_slab_atom_Å": 0.29, "wavenumbers_cm-1": "33i 38 43 62 84 97 117 121 178 227 410 518", "structure_Å": "Cl1 0.00 0.00 2.40; Si2 1.12 1.68 1.59; Cl3 0.63 3.15 2.97; I4 3.63 -1.00 2.00; Ni(s) -0.16 0.18 0.07; Ni(s) 1.64 2.00 -0.47; Ni(s) 4.31 -0.53 -0.46; Ni(s) 2.57 -2.34 0.08"}}, "run_times": ["a search for a fragment's poses with the learned potential PET-MAD (76 atoms): 412 s on 16 vCPUs (Intel Xeon).", "a search for a step's saddles with the learned potential PET-MAD (76 atoms): 731 s on 16 vCPUs (Intel Xeon).", "rev-vdW-DF2 search for a saddle and its ends in our DFT code, with the learned potential PET-MAD choosing the steps (76 atoms): 601 s on 16 vCPUs (AMD EPYC).", "rev-vdW-DF2 relaxation of a slab in our DFT code (72 atoms): 23 s on 16 vCPUs (AMD EPYC).", "rev-vdW-DF2 single point on a slab in our DFT code, with a search for lower electronic states, 3 runs (72 to 76 atoms): 21 to 225 s each on 16 vCPUs (AMD EPYC).", "r²SCAN+rVV10 single point on a slab in our DFT code, with a search for lower electronic states, 2 runs (72 to 76 atoms): 89 to 123 s each on 16 vCPUs (AMD EPYC).", "optB88-vdW single point on a slab in our DFT code, with a search for lower electronic states, 2 runs (72 to 76 atoms): 32 to 45 s each on 16 vCPUs (AMD EPYC).", "RPBE single point on a slab in our DFT code, with a search for lower electronic states, 2 runs (72 to 76 atoms): 26 to 44 s each on 16 vCPUs (AMD EPYC).", "searches for saddles and their ends with a learned potential, and not DFT (76 atoms): 11 s on one shared H100.", "rev-vdW-DF2 force constants of an adsorbate by finite differences in our DFT code (76 atoms): 321 s on 16 vCPUs (AMD EPYC)."]}